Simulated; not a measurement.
{"formula": "Na14Zn2S9", "space_group": "P-3", "property": "relaxed structure and formation energy", "method": {"name": "r²SCAN", "program": "dft", "known_error": "On compounds other than oxides and halides in our tests, it missed measured formation enthalpies by 0.06 eV per atom and volumes by 1.6% on average. Its competing phases and elements may have used any of our builds. Put on one zero, their energies agreed within 0.13 meV per atom in nine of ten, but about one magnetic run in fifty ended in another state."}, "notes": ["A learned potential took the relaxation's first steps, and DFT finished it. No distortion of lower symmetry was looked for, except any that an order of spins or orbitals brings, so the crystal may be unstable against one.", "The hull is built from a list of measured and predicted phases of these elements, in the same method. Most of those were relaxed by a learned potential and then loosely by DFT, which in a few left the potential's cell as it was.", "A label such as Na1 counts that element's sites, in the structure's order.", "The formation energy is relative to bcc Na, hcp Zn and orthorhombic S₈.", "Our list of phases has no other structure of this formula, so none was compared.", "The gap in r²SCAN is typically 20 to 30% too narrow, by our tests."], "structure": {"cell": {"a": 7.793, "c": 10.959}, "sites": [["Na", "2c", 0, 0, 0.2509], ["Na", "6g", 0.0278, 0.3547, 0.0909], ["Na", "6g", 0.0612, 0.6854, 0.4066], ["Zn", "2d", "1/3", "2/3", 0.7398], ["S", "1a", 0, 0, 0], ["S", "2d", "1/3", "2/3", 0.959], ["S", "6g", 0.0588, 0.6959, 0.6639]], "relaxed_in": "r²SCAN", "before_relaxation": {"source": "a calculated one from the Alexandria database", "space_group": "P-3", "cell": {"a": 7.858, "c": 11.045}, "sites": [["Na", "2c", 0, 0, 0.2506], ["Na", "6g", 0.0279, 0.3547, 0.091], ["Na", "6g", 0.0601, 0.6846, 0.4067], ["Zn", "2d", "1/3", "2/3", 0.7395], ["S", "1a", 0, 0, 0], ["S", "2d", "1/3", "2/3", 0.9592], ["S", "6g", 0.058, 0.6957, 0.664]]}}, "values": {"formation_energy_eV_per_atom": -1.232, "energy_above_hull_meV_per_atom": 20, "cohesive_energy_eV_per_atom": 3.02, "band_gap_eV": 2.91, "gap_is_direct": true, "least_direct_gap_eV": 2.91, "density_g_per_cm3": 2.14, "volume_Å3_per_atom": 23.05, "magnetic_order": "none", "dimensions_of_bonding": 3, "is_polar": false, "nearest_neighbours_Å": {"Zn–S": 2.4, "Na–S": 2.74}, "neighbours": {"Na1, Na2 and Na3": "4 S at 2.74 to 2.84 Å [NaS₄, with angles of 90 to 135°]", "Zn": "4 S (1 at 2.40 and 3 at 2.41 Å) [ZnS₄ tetrahedron]", "S1": "8 Na (2 at 2.75 and 6 at 2.84 Å)", "S2 and S3": "1 Zn at 2.40 to 2.41 Å and 6 Na at 2.74 to 2.82 Å"}, "shortest_distances_of_other_pairs_Å": {"Na–Na": 3.19, "Na–Zn": 3.31}, "lowest_mixture_of_other_formulas": [{"formula": "Na6ZnS4", "space_group": "P6_3mc", "share_of_atoms": 0.88, "formation_energy_eV_per_atom": -1.249, "structure_is_from": "the Materials Project"}, {"formula": "Na2S", "space_group": "Fm-3m", "share_of_atoms": 0.12, "formation_energy_eV_per_atom": -1.274, "structure_is_from": "the Materials Project"}], "energy_above_that_mixture_meV_per_atom": 20}, "notes_on_the_results": {"notes": ["Through its 4 S, Na1 shares edges with 6 Na, and corners with 10 Na (Na–S–Na 111 to 180°) and 3 Zn. Through its 4 S, Na2 shares edges with 4 Na and 1 Zn, and corners with 14 Na (Na–S–Na 95 to 180°) and 1 Zn. Through its 4 S, Na3 shares edges with 4 Na and 1 Zn, and corners with 12 Na (Na–S–Na 87 to 168°) and 2 Zn. Through its 4 S, Zn shares edges with 6 Na, and corners with 12 Na.", "No moments survive from a start with parallel spins.", "The band gap is direct, at Γ."]}, "run_times": {"relaxation_and_ground_state": ["The learned potential PET-MAD, first guess at the structure, which DFT may not use (25 atoms): 12 s on 4 vCPUs (AMD EPYC).", "r²SCAN single point (25 atoms, 18 k-points, spin-polarised): 36 s on 4 vCPUs (Intel Xeon).", "r²SCAN single point (25 atoms, 81 k-points): 7 s on 16 vCPUs (AMD EPYC).", "r²SCAN relaxation (25 atoms, 18 k-points, 4 steps): 11 s on 16 vCPUs (Intel Xeon).", "r²SCAN single point with band energies (25 atoms, 18 k-points, bands at 37 k-points): 11 s on 16 vCPUs (Intel Xeon).", "r²SCAN single point with band energies (25 atoms, 18 k-points, bands at 3 k-points): 19 s on 4 vCPUs (Intel Xeon).", "Together these used 12 vCPU-minutes."]}}